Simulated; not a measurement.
{"material": "amorphous SiO₂/largely crystalline HfO₂ with an oxide layer of 75% Th and 25% Mo", "family": "dipole layers between amorphous silica and largely crystalline hafnia", "design": {"dopant": "Mo", "codopant": "Th", "share": 75}, "added_cations_1e14_per_cm2": {"Mo": 1.81, "Th": 5.44}, "method": "Learned potentials made this structure. NEP89 quenched the two films, and PET-MAD relaxed them, and then, with every mass set to 25 u, melted the middle of the stack at 5000 K, held it at 3200 K for 4.5 ps, cooled it to 1400 K in 9 ps and then to 100 K, and relaxed it. r²SCAN at 500 eV (PAW, Γ point, dipole correction) then relaxed it for up to 12 steps, towards 0.12 eV/Å. Atoms tagged 0 stayed where the potentials put them, and those tagged 2 moved as one body. The undoped stacks' and crystalline oxides' values were calculated beforehand in the DFT code, with the same PAW files. A threshold shift is the vacuum step of a blank, which is the same stack with a layer of HfO₂, less this stack's.", "check_against_measurements": "This method missed its check: for six elements, differences between mean shifts were 0.32 V off, where 0.25 was allowed and predicting no change gives 0.44. That supports a large change's direction, and not its size. The other quantities are unchecked. No measured shift was compared for Mo. No measured shift was compared for Th.", "limits": "There is no silicon channel, gate metal or fixed charge, and the layer was put at the interface by hand. The potentials have no explicit long-range electrostatics. PET-MAD's energies favour large dipoles more than r²SCAN's do, so it probably exaggerates differences between layers. The slab's free faces can set its gap. The melt's height is fixed by an assumed volume for each oxide, which the added thickness mostly repeats.", "note": "This is one small glass. Its step scatters from glass to glass by 0.6 to 1.2 V, depending on the layer, so only the mean of many is a prediction. A state's shares are as the DFT code divides it among the atoms, and another division would give other shares.", "zero_of_the_shifts": "The blank only adds HfO₂ to HfO₂, which should shift nothing, yet its vacuum step lies 0.26 ± 0.05 V from that of the stack with no layer, for an unknown cause. So the zero of these shifts is unsure by about that much, and those from the blank were mostly more negative than the measured ones.", "threshold_shift_of_all_cells_V": {"mean": -0.302, "standard_error": 0.068, "cells": 125, "mean_from_the_stack_with_no_layer": -0.033}, "r2SCAN": {"vacuum_step_hafnia_less_silica_eV": -2.951, "slab_gap_eV": 0.483, "highest_filled_state_shares": {"Si": 0.06, "O": 0.94, "Hf": 0.0, "Th": 0.0, "Mo": 0.0}, "lowest_empty_state_shares": {"Si": 0.0, "O": 0.37, "Hf": 0.04, "Th": 0.01, "Mo": 0.58}, "threshold_shift_V": 1.472, "largest_force_left_eV_per_angstrom": 0.217, "dopants": {"Mo": {"effective_coordination_number": 5.48, "oxygen_bond_angstrom": 1.888, "share_of_its_oxygens_on_Si": 0.17, "share_of_its_oxygens_on_Hf": 0.67}, "Th": {"effective_coordination_number": 5.56, "oxygen_bond_angstrom": 2.33, "share_of_its_oxygens_on_Si": 0.2, "share_of_its_oxygens_on_Hf": 0.67}}, "Si_O_Si_bridges": 43, "oxygens_on_one_Si": 10, "O_O_bonds": 0}, "structure_from_the_learned_potentials": {"cell_angstrom": [10.5, 10.5, 30.0], "elements": "Si O Si O O O O O O Si O O Si O O O Si O O O Si O O O Si O O O O O Si O Si Si Si Si Si Si O O O O O Si Si O O O Si O O Si O Si Si O O Si O Si O O O O Si O O O O O Si O O Hf O O O O O O O O Hf Hf O Hf O O Hf O O O O O O O O O Hf Hf Hf Hf Hf Hf Hf O Hf O O O O O Hf Hf Hf Hf O O O Hf O O O Hf O O O Hf O O O O O Hf Hf O O O O Hf O Hf O O O O O O Th O O Th O O Mo Mo O Th Th O O Th O O O O O O O Th", "tags": "00101001100001000111111100000101000011100011011011010110011001000110111021122122111211212121211222121211122111121121221122221122221212211212122111111111111111111111111111", "positions_angstrom": [[4.132, 8.754, 5.952], [2.688, 8.373, 5.251], [10.422, 9.246, 12.187], [7.721, 10.191, 6.314], [9.353, 6.098, 14.217], [3.812, 10.216, 6.56], [1.936, 1.716, 6.071], [5.272, 1.502, 9.863], [1.314, 9.113, 11.38], [5.612, 3.394, 6.664], [0.353, 2.418, 8.161], [10.269, 0.332, 6.667], [8.254, 7.881, 8.488], [10.01, 2.451, 10.363], [8.756, 3.938, 7.923], [3.432, 5.638, 8.371], [9.342, 2.672, 8.754], [2.816, 2.421, 10.578], [0.034, 6.898, 18.833], [3.603, 8.546, 12.576], [2.923, 8.976, 11.17], [7.706, 2.968, 9.962], [6.195, 2.383, 13.51], [1.401, 6.208, 9.933], [0.407, 1.832, 6.622], [3.043, 1.366, 8.34], [9.001, 9.326, 8.471], [4.945, 4.82, 6.241], [0.233, 7.231, 5.572], [1.058, 6.778, 12.616], [9.237, 6.753, 6.01], [3.288, 7.892, 10.006], [8.638, 3.799, 6.296], [2.546, 6.866, 8.996], [3.883, 5.871, 6.816], [1.753, 7.31, 6.098], [0.85, 5.712, 11.343], [7.764, 2.203, 14.045], [3.44, 10.389, 10.619], [9.83, 2.774, 5.795], [2.514, 5.866, 5.92], [5.71, 3.415, 8.268], [8.841, 2.371, 12.867], [2.224, 2.916, 11.963], [7.04, 8.724, 6.094], [5.02, 4.697, 13.677], [4.413, 10.022, 14.623], [8.46, 1.379, 8.276], [6.156, 2.905, 9.778], [9.785, 0.195, 11.913], [4.424, 7.41, 6.84], [8.589, 6.76, 11.309], [5.634, 8.903, 5.29], [5.111, 3.376, 12.707], [9.977, 1.814, 11.818], [9.16, 6.843, 7.633], [8.917, 5.226, 5.583], [3.675, 1.273, 9.821], [7.939, 7.207, 9.9], [3.354, 1.25, 6.772], [6.888, 8.104, 7.616], [9.753, 5.602, 11.188], [7.098, 3.296, 5.999], [4.581, 2.198, 6.26], [8.854, 0.055, 7.426], [5.838, 7.897, 13.917], [3.584, 7.475, 15.092], [1.863, 7.658, 7.717], [7.493, 6.22, 12.326], [5.461, 3.648, 11.17], [4.352, 8.505, 14.029], [8.114, 7.74, 5.348], [9.203, 1.67, 24.695], [9.441, 3.552, 20.61], [5.142, 9.034, 17.097], [6.394, 1.667, 24.746], [9.204, 5.172, 24.693], [8.136, 8.639, 21.156], [1.464, 3.418, 22.934], [3.959, 8.668, 24.696], [8.754, 5.016, 17.352], [2.683, 6.982, 19.289], [9.003, 7.033, 17.336], [10.498, 10.416, 24.322], [8.136, 5.177, 21.033], [4.119, 3.437, 20.602], [3.954, 1.674, 24.691], [5.494, 3.058, 19.001], [7.831, 1.669, 23.222], [8.03, 3.217, 19.094], [3.995, 6.917, 22.737], [0.036, 10.155, 18.832], [9.21, 8.67, 24.696], [0.164, 5.201, 20.789], [2.738, 3.528, 19.097], [3.951, 5.172, 24.697], [6.393, 5.168, 24.747], [3.989, 3.425, 22.736], [1.552, 5.21, 19.306], [5.248, 6.918, 24.322], [1.49, 8.707, 19.352], [2.582, 5.17, 23.22], [4.226, 6.956, 20.605], [3.544, 7.487, 17.116], [9.272, 6.934, 20.648], [6.714, 3.419, 22.933], [0.001, 6.919, 24.318], [5.41, 0.354, 18.79], [7.982, 1.772, 21.052], [7.834, 7.165, 19.056], [10.45, 1.664, 20.575], [9.24, 3.417, 22.739], [8.806, 3.01, 17.11], [9.381, 10.267, 20.618], [7.831, 5.169, 23.222], [4.118, 10.446, 20.606], [9.243, 10.417, 22.738], [1.144, 5.169, 24.744], [0.097, 8.61, 20.851], [6.423, 8.814, 18.646], [1.144, 1.668, 24.749], [6.4, 8.67, 24.748], [6.717, 10.418, 22.93], [5.243, 3.419, 24.32], [0.106, 3.642, 18.745], [7.687, 10.462, 19.416], [6.719, 6.92, 22.936], [5.251, 10.417, 24.32], [1.467, 10.419, 22.934], [3.994, 10.415, 22.739], [2.733, 10.365, 19.151], [9.244, 6.92, 22.736], [5.279, 5.21, 20.455], [2.586, 8.67, 23.222], [2.58, 1.669, 23.223], [2.905, 1.696, 21.026], [2.825, 5.147, 21.048], [1.47, 6.92, 22.928], [9.328, 8.126, 11.817], [10.494, 3.417, 24.322], [5.357, 8.741, 20.417], [7.835, 8.669, 23.223], [1.15, 8.667, 24.745], [5.139, 7.033, 18.58], [7.845, 0.741, 14.828], [2.017, 8.612, 17.362], [2.76, 5.553, 17.22], [7.224, 6.808, 16.443], [6.796, 6.013, 14.398], [8.239, 9.103, 17.207], [3.812, 2.208, 16.292], [3.508, 4.27, 15.565], [0.965, 2.067, 12.526], [3.528, 2.859, 13.007], [0.356, 6.904, 14.345], [6.759, 1.661, 19.536], [10.298, 7.832, 15.969], [9.569, 10.128, 15.892], [6.464, 5.168, 18.407], [5.481, 1.61, 20.934], [2.866, 8.734, 21.089], [5.349, 0.651, 16.198], [7.229, 1.703, 17.413], [10.233, 1.61, 16.789], [1.688, 4.444, 11.873], [1.363, 5.668, 15.008], [5.408, 4.866, 16.397], [8.056, 3.33, 15.212], [0.134, 9.013, 13.836], [1.364, 1.657, 18.83]]}, "structure_after_r2SCAN": {"cell_angstrom": [10.5, 10.5, 30.0], "elements": "Si O Si O O O O O O Si O O Si O O O Si O O O Si O O O Si O O O O O Si O Si Si Si Si Si Si O O O O O Si Si O O O Si O O Si O Si Si O O Si O Si O O O O Si O O O O O Si O O Hf O O O O O O O O Hf Hf O Hf O O Hf O O O O O O O O O Hf Hf Hf Hf Hf Hf Hf O Hf O O O O O Hf Hf Hf Hf O O O Hf O O O Hf O O O Hf O O O O O Hf Hf O O O O Hf O Hf O O O O O O Th O O Th O O Mo Mo O Th Th O O Th O O O O O O O Th", "tags": "00101001100001000111111100000101000011100011011011010110011001000110111021122122111211212121211222121211122111121121221122221122221212211212122111111111111111111111111111", "positions_angstrom": [[4.132, 8.754, 5.952], [2.688, 8.373, 5.251], [10.337, 9.433, 11.946], [7.721, 10.191, 6.314], [9.208, 6.731, 14.349], [3.812, 10.216, 6.56], [1.936, 1.716, 6.071], [5.236, 1.573, 9.937], [1.154, 9.237, 11.04], [5.612, 3.394, 6.664], [0.353, 2.418, 8.161], [10.269, 0.332, 6.667], [8.254, 7.881, 8.488], [10.071, 2.69, 10.303], [8.756, 3.938, 7.923], [3.432, 5.638, 8.371], [9.342, 2.672, 8.754], [2.787, 2.561, 10.543], [0.201, 7.552, 18.35], [3.341, 8.757, 12.51], [2.78, 9.094, 11.023], [7.694, 2.918, 9.997], [6.141, 2.574, 13.475], [1.4, 6.18, 9.902], [0.407, 1.832, 6.622], [3.043, 1.366, 8.34], [9.001, 9.326, 8.471], [4.945, 4.82, 6.241], [0.233, 7.231, 5.572], [1.044, 6.989, 12.467], [9.237, 6.753, 6.01], [3.252, 7.939, 9.986], [8.638, 3.799, 6.296], [2.546, 6.866, 8.996], [3.883, 5.871, 6.816], [1.753, 7.31, 6.098], [0.829, 5.793, 11.326], [7.782, 2.573, 13.843], [3.363, 10.505, 10.594], [9.83, 2.774, 5.795], [2.514, 5.866, 5.92], [5.71, 3.415, 8.268], [8.839, 2.648, 12.662], [2.195, 3.018, 11.939], [7.04, 8.724, 6.094], [4.975, 4.937, 13.54], [4.323, 10.417, 14.37], [8.46, 1.379, 8.276], [6.154, 2.938, 9.77], [9.662, 0.373, 11.706], [4.424, 7.41, 6.84], [8.57, 6.834, 11.282], [5.634, 8.903, 5.29], [5.067, 3.578, 12.626], [9.959, 1.976, 11.696], [9.16, 6.843, 7.633], [8.917, 5.226, 5.583], [3.644, 1.379, 9.817], [7.899, 7.215, 9.885], [3.354, 1.25, 6.772], [6.888, 8.104, 7.616], [9.733, 5.689, 11.21], [7.098, 3.296, 5.999], [4.581, 2.198, 6.26], [8.854, 0.055, 7.426], [5.924, 8.507, 13.363], [4.04, 7.715, 14.811], [1.863, 7.658, 7.717], [7.478, 6.284, 12.296], [5.456, 3.79, 11.103], [4.422, 8.939, 13.701], [8.114, 7.74, 5.348], [9.4, 2.376, 24.194], [9.677, 4.235, 20.118], [5.404, 9.624, 16.707], [6.591, 2.374, 24.244], [9.401, 5.879, 24.191], [8.325, 9.359, 20.632], [1.661, 4.125, 22.432], [4.156, 9.375, 24.195], [8.848, 5.533, 16.928], [2.871, 7.726, 18.834], [9.143, 7.543, 16.833], [10.695, 11.123, 23.82], [8.317, 5.829, 20.5], [4.28, 4.136, 20.136], [4.151, 2.381, 24.19], [5.658, 3.738, 18.623], [8.028, 2.376, 22.721], [8.226, 3.769, 18.643], [4.192, 7.624, 22.235], [0.23, 10.821, 18.143], [9.407, 9.377, 24.194], [0.339, 5.926, 20.359], [2.962, 4.261, 18.579], [4.148, 5.879, 24.195], [6.59, 5.874, 24.245], [4.186, 4.132, 22.235], [1.731, 5.929, 18.83], [5.445, 7.626, 23.82], [1.694, 9.433, 18.802], [2.78, 5.877, 22.719], [4.413, 7.668, 20.151], [3.802, 8.078, 16.779], [9.5, 7.622, 20.147], [6.911, 4.126, 22.431], [0.198, 7.626, 23.816], [5.567, 1.004, 18.382], [8.187, 2.377, 20.577], [8.054, 7.76, 18.631], [10.657, 2.318, 20.01], [9.437, 4.124, 22.237], [8.818, 3.557, 16.594], [9.568, 10.992, 20.087], [8.028, 5.876, 22.72], [4.306, 11.13, 20.121], [9.44, 11.124, 22.236], [1.341, 5.876, 24.242], [0.294, 9.355, 20.293], [6.713, 9.41, 18.22], [1.341, 2.375, 24.248], [6.597, 9.377, 24.246], [6.914, 11.125, 22.428], [5.44, 4.126, 23.818], [0.362, 4.369, 18.341], [7.922, 11.163, 18.825], [6.916, 7.627, 22.434], [5.448, 11.124, 23.819], [1.664, 11.126, 22.432], [4.191, 11.122, 22.238], [2.895, 11.095, 18.678], [9.441, 7.627, 22.234], [5.453, 5.895, 20.091], [2.783, 9.377, 22.721], [2.777, 2.376, 22.721], [3.1, 2.409, 20.532], [2.992, 5.856, 20.566], [1.667, 7.628, 22.426], [9.253, 8.246, 11.779], [10.691, 4.124, 23.821], [5.561, 9.431, 19.97], [8.033, 9.376, 22.722], [1.348, 9.374, 24.244], [5.336, 7.665, 18.226], [8.07, 1.238, 14.754], [2.374, 9.347, 16.846], [2.729, 6.272, 16.877], [7.202, 7.371, 16.239], [6.574, 6.573, 14.215], [8.494, 9.573, 16.765], [3.519, 2.659, 16.178], [3.437, 4.801, 15.391], [0.943, 2.12, 12.473], [3.518, 3.01, 12.965], [0.331, 7.302, 14.161], [6.919, 2.308, 19.088], [10.688, 8.341, 15.757], [9.957, 10.676, 15.664], [6.659, 5.781, 18.098], [5.692, 2.265, 20.5], [3.052, 9.445, 20.603], [5.236, 1.221, 15.877], [7.155, 2.415, 17.006], [10.399, 2.348, 16.352], [1.639, 4.547, 11.962], [1.264, 5.983, 14.825], [5.354, 5.414, 16.198], [8.003, 3.899, 14.789], [0.223, 9.325, 13.564], [1.607, 2.41, 18.237]]}, "run_times": ["melt and quench of 2 cells with the learned potential PET-MAD, 64 runs (170 atoms): 2,316 to 6,025 s each on 4 vCPUs (AMD EPYC, Intel Xeon).", "r²SCAN relaxation, 127 runs (170 atoms): 137 to 1,621 s each on 16 vCPUs (AMD EPYC, Intel Xeon).", "HSE06 single point, 4 runs (170 atoms): 528 to 2,302 s each on 16 vCPUs (AMD EPYC, Intel Xeon)."]}